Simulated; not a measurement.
{"formula": "C15H13BrN2O", "space_group": "P2_1", "property": "relaxed structure and formation energy", "method": {"name": "r²SCAN+rVV10", "program": "dft", "known_error": "On molecular and organic crystals with hydrogen in our tests, none with a Hubbard U, it put 14 formation energies 0.1 eV per atom below their measured enthalpies, and made volumes 5% too small, on average. Its competing phases and elements may have used any of our builds. Put on one zero, their energies agreed within 0.13 meV per atom in nine of ten, but about one magnetic run in fifty ended in another state."}, "notes": ["The hull is built from a list of measured and predicted phases of these elements, in the same method. Most of those were relaxed by a learned potential and then loosely by DFT, which in a few left the potential's cell as it was.", "The formation energy leaves out zero-point energy, which matters with so much hydrogen, and in our tests those of compounds rich in N–H bonds lay 0.06 to 0.19 eV per atom below their measured enthalpies.", "The cohesive energy is relative to free atoms, and not to free molecules.", "An organic compound can lie far above the hull and still keep, since its bonds change only over high barriers.", "The groups are judged by their atoms' distances, and leave out bonds to metals.", "A label such as C1 counts that element's sites, in the structure's order.", "The formation energy is relative to graphite, H₂ molecules, O₂ molecules, N₂ molecules and solid Br₂.", "Our list of phases has no other structure of this formula, so none was compared.", "In a crystal of molecules, the gap in r²SCAN+rVV10 was typically 35 to 45% narrower than by G₀W₀ in our tests."], "values": {"formation_energy_eV_per_atom": -0.07, "energy_above_hull_meV_per_atom": 230, "cohesive_energy_eV_per_atom": 5.07, "band_gap_eV": 3.36, "gap_is_direct": false, "least_direct_gap_eV": 3.43, "density_g_per_cm3": 1.61, "volume_Å3_per_atom": 10.21, "magnetic_order": "none", "covalent_groups_of_non_metals_per_formula_unit": {"C15H13BrN2O": 1}, "dimensions_of_bonding": 0, "is_polar": true, "nearest_neighbours_Å": {"H–N": 1.02, "C–H": 1.08, "C–O": 1.24, "C–N": 1.28, "C–C": 1.39, "C–Br": 1.9}, "neighbours": {"C1, C2, C4, C5, C8, C9, C11, C14 and C15": "1 H at 1.08 to 1.09 Å and 2 C at 1.39 to 1.40 Å (C–C–C 119 to 121°)", "C3 and C10": "3 C at 1.39 to 1.52 Å", "C6": "1 H at 1.09 Å, 1 N at 1.28 Å and 1 C at 1.46 Å (N–C–C 122°)", "C7": "1 H at 1.10 Å, 1 N at 1.45 Å and 2 C at 1.52 and 1.53 Å", "C12": "2 C at 1.39 Å (122° apart) and 1 Br at 1.90 Å", "C13": "1 O at 1.24 Å, 1 N at 1.33 Å (O–C–N 123°) and 1 C at 1.53 Å", "H1, H2, H3, H4, H5, H6, H7, H8, H9, H11 and H13": "1 C at 1.08 to 1.10 Å", "H10": "1 N at 1.02 Å, facing 1 N at 2.02 Å (N–H···N 164°)", "H12": "1 N at 1.02 Å, facing 1 O at 2.02 Å (N–H···O 157°)", "O": "1 C at 1.24 Å", "N1": "2 C at 1.28 and 1.45 Å (117° apart)", "N2": "2 H at 1.02 Å (121° apart) and 1 C at 1.33 Å", "Br": "1 C at 1.90 Å"}, "lowest_mixture_of_other_formulas": [{"formula": "C", "share_of_atoms": 0.438}, {"formula": "NH3·H2O", "space_group": "Pbca", "share_of_atoms": 0.219, "formation_energy_eV_per_atom": -0.675}, {"formula": "NH4Br", "space_group": "P-43m", "share_of_atoms": 0.188, "formation_energy_eV_per_atom": -0.6, "structure_is_from": "the Materials Project"}, {"formula": "CH4", "space_group": "I-43m", "share_of_atoms": 0.156, "formation_energy_eV_per_atom": -0.258, "structure_is_from": "the Materials Project"}], "energy_above_that_mixture_meV_per_atom": 230}, "structure": {"cell": {"a": 6.516, "b": 7.793, "c": 12.976, "beta": 97.6}, "sites": [["C", "2a", 0.0282, 0.0083, 0.3088], ["C", "2a", 0.0513, 0.4632, 0.3013], ["C", "2a", 0.0908, 0.3185, 0.8722], ["C", "2a", 0.1165, 0.8613, 0.1574], ["C", "2a", 0.1084, 0.5637, 0.3887], ["C", "2a", 0.1257, 0.3301, 0.1374], ["C", "2a", 0.1509, 0.2204, 0.9729], ["C", "2a", 0.1757, 0.9557, 0.2473], ["C", "2a", 0.1787, 0.4661, 0.72], ["C", "2a", 0.1904, 0.4329, 0.23], ["C", "2a", 0.238, 0.372, 0.8102], ["C", "2a", 0.307, 0.6315, 0.4045], ["C", "2a", 0.3222, 0.0901, 0.9613], ["C", "2a", 0.3909, 0.5, 0.249], ["C", "2a", 0.4499, 0.5998, 0.3362], ["H", "2a", -0.006, 0.2445, 0.1405], ["H", "2a", -0.0001, 0.5895, 0.4433], ["H", "2a", 0.017, 0.1439, 0.989], ["H", "2a", 0.1036, 0.9099, 0.7133], ["H", "2a", 0.0749, 0.0827, 0.3786], ["H", "2a", 0.2314, 0.8192, 0.1095], ["H", "2a", 0.2939, 0.5066, 0.6719], ["H", "2a", 0.3373, 0.9885, 0.2696], ["H", "2a", 0.3997, 0.3392, 0.8321], ["H", "2a", 0.3727, 0.5444, 0.0111], ["H", "2a", 0.3954, 0.1531, 0.6491], ["H", "2a", 0.449, 0.7444, 0.9617], ["H", "2a", 0.5008, 0.4719, 0.1954], ["O", "2a", 0.2775, 0.9527, 0.9159], ["N", "2a", 0.2188, 0.3387, 0.0569], ["N", "2a", 0.4847, 0.6318, -0.0002], ["Br", "2a", 0.3895, 0.7729, 0.5216]], "relaxed_in": "r²SCAN+rVV10", "before_relaxation": {"source": "a measured one from the Crystallography Open Database", "space_group": "P2_1", "cell": {"a": 6.71, "b": 8.049, "c": 13.1, "beta": 98.87}, "sites": [["C", "2a", 0.0257, 0, 0.3043], ["C", "2a", 0.0655, 0.4598, 0.2988], ["C", "2a", 0.0963, 0.3188, 0.8731], ["C", "2a", 0.105, 0.8599, 0.1579], ["C", "2a", 0.1238, 0.5542, 0.3862], ["C", "2a", 0.135, 0.3326, 0.1353], ["C", "2a", 0.1587, 0.2232, 0.9735], ["C", "2a", 0.1638, 0.9494, 0.2463], ["C", "2a", 0.1745, 0.461, 0.7241], ["C", "2a", 0.1991, 0.4327, 0.2285], ["C", "2a", 0.2338, 0.3695, 0.8121], ["C", "2a", 0.3133, 0.6181, 0.4039], ["C", "2a", 0.3228, 0.0958, 0.9631], ["C", "2a", 0.3927, 0.4989, 0.2502], ["C", "2a", 0.4498, 0.5931, 0.3372], ["H", "2a", 0.0234, 0.2634, 0.1332], ["H", "2a", 0.0343, 0.5739, 0.4324], ["H", "2a", 0.0403, 0.1638, 0.99], ["H", "2a", 0.0631, 0.9139, 0.7133], ["H", "2a", 0.0662, 0.0617, 0.3639], ["H", "2a", 0.2011, 0.8262, 0.1181], ["H", "2a", 0.2694, 0.4963, 0.684], ["H", "2a", 0.2993, 0.9753, 0.2664], ["H", "2a", 0.369, 0.3416, 0.8305], ["H", "2a", 0.401, 0.5659, 0.01], ["H", "2a", 0.4217, 0.139, 0.6492], ["H", "2a", 0.457, 0.7309, 0.969], ["H", "2a", 0.4846, 0.4791, 0.2052], ["O", "2a", 0.2778, 0.9626, 0.9196], ["N", "2a", 0.227, 0.3377, 0.0579], ["N", "2a", 0.4879, 0.6371, 0.0001], ["Br", "2a", 0.3946, 0.7519, 0.5232]]}}, "measured": ["Measured at an unlisted temperature: a = 6.710 Å, b = 8.049 Å, c = 13.100 Å and β = 98.87° (George et al., Crystal Growth & Design, 2015; COD 4513396). The relaxed volume is 6.6% smaller. In the measured cell, the relaxed fractional coordinates put every atom but H within 0.16 Å of its measured place, and every H within 0.31 Å. A measured place of H is often rough, above all where it was found with X-rays, which hardly see H and put it too near the atom that it is bonded to."], "notes_on_the_results": {"notes": ["DFT reaches this structure both by itself and after a learned potential has taken the relaxation's first steps. No distortion of lower symmetry was looked for, except any that an order of spins or orbitals brings, so the crystal may be unstable against one.", "Its volume ends 7% smaller than in the measured structure from which it began. The calculation leaves out thermal and zero-point expansion.", "The strongest bonds, judged by their lengths, form separate C₁₅H₁₃ON₂Br groups, and the shortest contact between those is H–O at 2.02 Å. Between atoms other than H it is C–O at 2.80 Å.", "No moments survive from a start with parallel spins.", "The band gap is indirect, from a point near k = (0.49, 0.28, 0.02) to the zone-boundary point k = (0.5, 0, −0.5). The least direct gap lies at a point near k = (0.47, 0, −0.33). Here k is in the reciprocal axes of the conventional cell."]}, "run_times": {"relaxation_and_ground_state": ["The learned potential PET-MAD, first guess at the structure, which DFT may not use (64 atoms): 46 s on 4 vCPUs (AMD EPYC).", "r²SCAN+rVV10 single point, 2 runs (64 atoms, 18 k-points, spin-polarised): 21 to 22 s each on 16 vCPUs (AMD EPYC).", "r²SCAN+rVV10 relaxation, 5 runs (64 atoms): from 15 s (16 k-points, 2 steps) to 47 s (18 k-points, 14 steps) on 16 vCPUs, summing to 2.4 min.", "r²SCAN+rVV10 single point with band energies, 3 runs (64 atoms, 16 k-points): from 22 s (bands at 26 k-points) to 31 s (bands at 49 k-points) on 16 vCPUs (AMD EPYC), summing to 81 s.", "Together these used 75 vCPU-minutes."]}}